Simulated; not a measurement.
{"formula": "TaON", "space_group": "P2_1/c", "property": "surface energy and band edges", "of": {"face": "(1 1 -1)", "termination": "O, with N at 0.34 Å beneath it as cut"}, "method": {"name": "r²SCAN on a slab, with HSE06 for the band edges that are marked so", "program": "our DFT code", "known_error": "In our tests on ten faces, ionisation energies were on average 0.4 eV off in HSE06 and 0.8 in r²SCAN, and up to 1.1 and 1.7 too low (MgO), and seven faces' affinities 0.3 and 0.4 eV off on average, and up to 0.9 and 1.2; the surface energy is untested."}, "notes": ["The band edges are the crystal's own, and leave out the face's states in the gap.", "The cut breaks 9.6 Ta–N (2.07 to 2.17 Å) and 4.8 Ta–O (2.01 Å) bonds per nm², for the two new faces together.", "The slab is bare and stoichiometric. A learned potential (PET-OMat) chose its cut and starting positions, from which r²SCAN relaxed it, with its middle held. A reconstruction may have been missed.", "The values leave out spin–orbit coupling.", "The remaining notes are on the crystal's structure and ground state.", "The gap in r²SCAN is typically 20 to 30% too narrow, by our tests."], "caution": "The crystal's structure or ground state is in some doubt; see the notes after the results.", "values": {"surface_energy_J_per_m2": 1.45, "ionisation_energy_eV": 6.79, "electron_affinity_eV": 4.44, "ionisation_energy_hse06_eV": 7.34, "electron_affinity_hse06_eV": 4.2, "gap_at_face_eV": 2.1, "filled_surface_states_above_valence_top_eV": 0.24, "tensile_surface_stress_averaged_over_directions_N_per_m": 4.7, "outer_atoms_move_out_from_slab_middle_A": {"O": -0.08}}, "structure": {"cell": {"a": 4.971, "b": 5.035, "c": 5.186, "beta": 99.63}, "sites": [["Ta", "4e", 0.2069, 0.0453, 0.2839], ["O", "4e", 0.4378, 0.1742, 0.653], ["N", "4e", 0.0558, 0.744, 0.5211]], "relaxed_in": "r²SCAN", "starting_structure": "a measured one from the Crystallography Open Database", "slab": {"atoms": 72, "thickness_A": 18.4, "surface_cell": {"a": 6.56, "b": 7.08, "gamma": 63.9}}}, "ground_state": {"method": "r²SCAN", "program": "our DFT code", "energy_above_hull_meV_per_atom": 0, "magnetic_order": "none"}, "notes_on_the_results": {"notes": ["The remaining notes are on the crystal's structure and ground state.", "Only estimates put some other structures of this formula higher, so one may still be lower. They rest partly on a stored DFT result in ABINIT's r²SCAN, shifted by a fit to the scale of our DFT code's r²SCAN, and partly on a structure that a learned potential relaxed, and DFT didn't."]}, "run_times": {"this_property": ["The learned potential PET-OMat, first guess at the structure, which DFT may not use (12 atoms): 7 s on 4 vCPUs (Intel Xeon).", "The learned potential PET-OMat, screening and relaxations of candidate slabs, 3 runs (at most 128 atoms): from 52 s (1 face) to 7.3 min (15 faces) on 16 vCPUs, summing to 9.5 min.", "Our DFT code, r²SCAN relaxation in a fixed cell, 6 runs (cell with vacuum): from 53 s (60 atoms, 16 k-points, 3 steps) to 3.0 min (48 atoms, 9 k-points, 8 steps) on 16 vCPUs, summing to 8.8 min.", "Our DFT code, r²SCAN single point, 7 runs: from 7 s (12 atoms, 80 k-points) to 59 s (48 atoms, 4 k-points, cell with vacuum) on 4 vCPUs (Intel Xeon), summing to 3.4 min.", "Our DFT code, r²SCAN single point, 5 runs (cell with vacuum): from 18 s (48 atoms, 20 k-points) to 39 s (60 atoms, 16 k-points) on 16 vCPUs, summing to 2.0 min.", "Our DFT code, r²SCAN single point with band energies, 3 runs (cell with vacuum): from 40 s (48 atoms, 20 k-points, bands at 38 k-points) to 92 s (72 atoms, 12 k-points, bands at 20 k-points) on 16 vCPUs (AMD EPYC), summing to 3.1 min.", "Our DFT code, r²SCAN single point with band energies, 2 runs (12 atoms, bands at 1 k-point): 10 s (60 k-points) and 12 s (80 k-points) on 4 vCPUs (Intel Xeon).", "Our DFT code, HSE06 single point with band energies (12 atoms, 80 k-points, bands at 3 k-points): 52 s on 16 vCPUs (Intel Xeon).", "Our DFT code, HSE06 single point, 3 runs (cell with vacuum): from 71 s (36 atoms, 9 k-points) to 7.2 min (48 atoms, 4 k-points) on 16 vCPUs (AMD EPYC), summing to 11 min.", "Together these used 9.7 vCPU-hours.", "These runs were for 3 cuts of its faces together."]}}